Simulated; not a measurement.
{"formula": "PdAuF5", "space_group": "P-1", "property": "Mössbauer parameters", "of": {"nucleus": "197Au"}, "method": {"name": "r²SCAN", "program": "dft", "known_error": "Those of linear gold(I) were 11 to 38% too small, and those of square-planar gold(III) up to 1.9 mm/s off, most of all where the measured one is near zero. These runs use the DFT code's usual PAW data, as the ground state did."}, "notes": ["The hyperfine field rests on the calculated magnetic order, leaves out its orbital and dipolar parts, which can be as large, and isn't given as a value. It has hardly been tested at this nucleus, and may be several times off.", "Spin–orbit coupling is left out, which can move the gradients at and beside Au. In our tests it moved some heavy elements' by next to nothing, and Bi's in Bi₂Se₃ by over half.", "The gradients are those of the magnetic state, whose order, uneven filling of the orbitals or slight distortion can give a site a gradient or an asymmetry that the structure's symmetry forbids.", "The remaining notes are on the crystal's structure and ground state.", "r²SCAN can choose the wrong magnetic order, or give one to a crystal that really has none."], "caution": "The crystal's structure or ground state is in some doubt; see the notes after the results.", "structure": {"cell": {"a": 4.147, "b": 5.016, "c": 5.571, "alpha": 91.38, "beta": 101.3, "gamma": 110.84}, "sites": [["Pd", "1a", 0, 0, 0], ["Au", "1g", 0, 0.5, 0.5], ["F", "1d", 0.5, 0, 0], ["F", "2i", 0.1455, 0.3907, 0.8242], ["F", "2i", 0.2005, 0.249, 0.3603]], "relaxed_in": "r²SCAN", "starting_structure": "a calculated one, made by putting other elements into a structure from the Materials Project or the Crystallography Open Database and relaxing it with the learned potential PET-OMat"}, "values": {"sites": {"Au": {"isomer_shift_mm_per_s": null, "quadrupole_splitting_mm_per_s": -1.87, "Vzz_1e21_V_per_m2": -17.6, "asymmetry": 0.1, "Vzz_axis": "at 88° to its shortest bond (to F)", "contact_hyperfine_field_T": null}}}, "ground_state": {"method": "r²SCAN", "program": "dft", "energy_above_hull_meV_per_atom": null, "magnetic_order": "antiferromagnetic"}, "notes_on_the_results": {"notes": ["The parameters are for atoms at rest. Velocities are for the γ ray of 77.3 keV. The splitting has the sign of eQVzz, for the ground level's tabulated quadrupole moment Q of +547 mb (Stone, IAEA, INDC(NDS)-0833, 2021).", "At Au the isomer shift comes out as −1.21 mm/s.", "At Au the calculation gives a contact hyperfine field of size 9.3 T.", "By Löwdin's projections in the DFT code, Au's d orbitals hold 8.86 electrons, and dxy + dx²−y² − (dxz + dyz)/2 − dz² is −0.85, with z along the axis of Vzz. These counts move charge from anions to cations, so they compare only between sites with like neighbours, and to about 0.03 electron. A positive imbalance makes Vzz more positive, but uneven p orbitals, which aren't counted, often outweigh it.", "The isomer shift is against a source in Pt, from the density at the nucleus by a straight line that is fitted to the measured shifts of 12 sites. It misses those by nearly a fifth of their range, so the shift isn't given as a value.", "The remaining notes are on the crystal's structure and ground state.", "Without a U, the gap in r²SCAN of a compound with moments on an open d shell can be several times too narrow.", "We don't give the energy above the hull, which is in doubt."]}, "run_times": {"this_property": ["r²SCAN single point with electric field gradients (14 atoms, 192 k-points, spin-polarised): 40 s on 16 vCPUs (Intel Xeon).", "r²SCAN single point (14 atoms, 192 k-points, spin-polarised): 30 s on 16 vCPUs (AMD EPYC).", "Together these used 19 vCPU-minutes."]}}